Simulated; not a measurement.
{"material": "CoAl(110) on BaO(110) (rock salt structure)", "family": "metal films on oxides and halides", "design": {"metal": "CoAl(110)", "substrate": "BaO(110)"}, "interface": "CoAl(110) on BaO(110) (rock salt structure)", "metal_structure": "caesium chloride", "model": "A clean film on a clean face, at 0 K. It is strained to a common cell with at least six of its atoms to a layer, and never to a smaller one or a multiple of that, even where the two lattices match, so it usually meets the face at many different sites. The work of adhesion is the work to part them, or twice the metal's surface energy if that is less. The contact angle follows from it by the Young–Dupré equation.", "method": "r²SCAN+rVV10 with PAW at 450 eV, in the DFT code. The learned potential PET-MAD searched for the face's reconstruction and the film's placing, and DFT relaxed the lowest that it found, with the ceramic's lower half held and the film's outer layers rigid. There is no dipole correction. Each material's crystal and surface energy, and an insulator's band edges, were calculated once beforehand, and aren't among this design's timed runs.", "check_against_measurements": {"summary": "The work of adhesion was compared with published wetting, mostly read at second hand (Harding 1970, Ogino 1973, Li 1992, Gladkikh 2015, and others). Nearly all is of liquid drops, whose works were divided by 0.78, the median ratio of the liquids' measured tensions to the calculated surface energies. On 46 pairs, changes were 0.73 J/m² off, against 0.84 for predicting none, but changes of substrate alone were no better than predicting none, and Fe, Co and Ni on silica came out about 1 J/m² too low. So the least change is supported only for a change of metal. A single contact angle, fitted to all pairs, does better, at 0.60. Pairs that reacted in the laboratory were left out, though some are allowed here, such as Ti on MgO. The angle was not scored, and the height and the barrier are unchecked. Three pairs that were found later, on Y₂O₃ and BaTiO₃, were missed by 0.4 to 0.6 J/m², and leave those figures nearly as they are. Only 16 of the listed crystals were compared, so the rest are unchecked, as are films of Sb, Bi and compounds.", "properties": {"work of adhesion": {"bar": "missed, with an error in a change of 0.73 J/m² where at most 0.45 was allowed, and 73% of signs right where 80% were needed", "least_change_taken_as_resolved": "0.8 J/m²"}}, "failed": {"a work of adhesion's change between two substrates": "an error in a change of 0.68 J/m², against a bar of 0.45 and 0.60 for predicting no change"}}, "warnings": ["A barrier below about 1 eV may be no barrier at all, since r²SCAN's Fermi level stops near its own conduction edge, which lies up to 0.8 eV below HSE06's.", "The film is perfectly ordered, and none of its elements is let gather at a face. Its contact angle is only formal."], "caution": "Some of these results are doubtful; see the notes after them.", "work_of_adhesion_J_per_m2": 1.21, "work_to_part_J_per_m2": 1.21, "work_to_part_before_sides_relax_J_per_m2": 2.42, "work_to_part_by_PET_MAD_J_per_m2": 0.89, "given_back_as_sides_relax_J_per_m2": {"film": 0.9, "ceramic": 0.31}, "contact_angle_degrees": 123, "metal_surface_energy_J_per_m2": 2.67, "ceramic_surface_energy_mean_of_both_faces_J_per_m2": 1.03, "first_layer_above_highest_ceramic_atom_angstrom": 2.46, "first_layer_to_nearest_ceramic_atom": {"Al–Ba": {"least_angstrom": 3.08, "mean_angstrom": 3.34, "film_atoms": 6, "film_atoms_near_the_least": 4, "near_means_within_angstrom": 0.35}, "Al–O": {"least_angstrom": 1.85, "mean_angstrom": 3.0, "film_atoms": 6, "film_atoms_near_the_least": 2, "near_means_within_angstrom": 0.35}, "Co–Ba": {"least_angstrom": 2.96, "mean_angstrom": 3.38, "film_atoms": 6, "film_atoms_near_the_least": 3, "near_means_within_angstrom": 0.35}, "Co–O": {"least_angstrom": 1.87, "mean_angstrom": 3.24, "film_atoms": 6, "film_atoms_near_the_least": 1, "near_means_within_angstrom": 0.35}}, "in_the_top_angstrom_of_a_cell_of_the_bare_face": "1 Ba and 1 O", "area_angstrom2": 64.6, "film_principal_strains": [-0.0209, -0.0209], "angle_as_laid_between_film_shortest_in_plane_bond_and_face_shortest_repeat_degrees": 35.3, "k_mesh": [4, 3, 1], "electron_barrier_with_HSE06_edges_eV": 0.7, "ceramic_HSE06_gap_on_its_mesh_eV": 3.27, "barrier_range_over_the_middle_atoms_eV": 0.53, "barrier_definition": "The bulk's HSE06 conduction edge, lined up on the electrostatic potential at the slab's middle atoms, less the slab's r²SCAN+rVV10 Fermi level. The range is the span of those atoms' line-ups. That span is between single sites of a thin, relaxed slab, and isn't the mean's error. In 173 test designs the innermost atoms alone moved the mean by at most about 0.25 eV.", "bulk_HSE06_and_r2SCAN_edges_seconds_on_16_CPUs": 16, "crystals": ["CoAl is indexed in Pm-3m, with a = 2.818 Å, as DFT relaxed it. It started from the Materials Project's entry mp-284, which PET-MAD relaxed first."], "structure_relaxed_by_PET_MAD": {"cell_angstrom": [[3.902, 5.518, 0.0], [-7.803, 5.518, 0.0], [0.0, 0.0, 27.419]], "elements": ["Ba", "Ba", "Ba", "O", "O", "O", "Ba", "Ba", "Ba", "O", "O", "O", "Ba", "Ba", "Ba", "O", "O", "O", "Ba", "Ba", "Ba", "O", "O", "O", "Ba", "Ba", "Ba", "O", "O", "O", "Al", "Al", "Al", "Al", "Al", "Al", "Co", "Co", "Co", "Co", "Co", "Co", "Al", "Al", "Al", "Al", "Al", "Al", "Co", "Co", "Co", "Co", "Co", "Co", "Al", "Al", "Al", "Al", "Al", "Al", "Co", "Co", "Co", "Co", "Co", "Co", "Al", "Al", "Al", "Al", "Al", "Al", "Co", "Co", "Co", "Co", "Co", "Co"], "positions_angstrom": [[-1.952, 8.338, 5.5], [1.949, 2.82, 5.5], [-1.952, 2.82, 5.5], [-1.952, 5.201, 5.7], [-5.854, 5.201, 5.7], [1.949, 5.201, 5.7], [-3.903, 5.526, 7.325], [-0.001, 0.008, 7.325], [-0.001, 5.526, 7.325], [-3.903, 8.262, 7.235], [-0.002, 2.745, 7.235], [-0.002, 8.262, 7.235], [-1.951, 8.277, 9.32], [1.951, 2.759, 9.32], [-1.951, 2.759, 9.32], [-1.951, 5.518, 9.32], [-5.852, 5.518, 9.32], [1.951, 5.518, 9.32], [-3.898, 5.524, 11.184], [-0.042, 0.002, 11.318], [0.026, 5.521, 11.346], [-3.952, 8.316, 11.206], [-0.006, 2.756, 11.294], [0.035, 8.239, 11.202], [-1.963, 8.297, 13.013], [1.988, 2.635, 13.074], [-2.01, 2.877, 13.067], [-2.126, 5.682, 13.216], [-5.605, 5.376, 13.237], [1.969, 5.528, 13.269], [-1.314, 10.718, 15.031], [-5.164, 13.329, 16.005], [-3.856, 9.677, 15.863], [-6.377, 16.885, 15.018], [-7.752, 12.422, 15.864], [-2.519, 14.289, 16.017], [-3.218, 11.982, 15.962], [-7.176, 14.76, 15.957], [-5.816, 11.05, 15.113], [-0.514, 12.851, 15.957], [-9.7, 13.809, 15.956], [-4.477, 15.631, 15.957], [-1.881, 12.39, 17.89], [-5.808, 15.215, 17.89], [-4.509, 11.489, 17.889], [-3.175, 7.805, 17.906], [-8.417, 14.284, 17.906], [-7.084, 10.601, 17.889], [-2.56, 10.127, 17.919], [-6.452, 12.894, 17.978], [-5.138, 9.194, 17.984], [-7.747, 16.562, 17.912], [-9.033, 11.962, 17.92], [-3.844, 13.804, 17.985], [-1.243, 10.584, 19.926], [-5.144, 13.342, 19.926], [-3.844, 9.664, 19.926], [-6.445, 17.021, 19.926], [-7.746, 12.423, 19.926], [-2.543, 14.262, 19.926], [-3.194, 11.963, 19.926], [-7.095, 14.722, 19.926], [-5.795, 11.043, 19.926], [-0.593, 12.883, 19.926], [-9.696, 13.802, 19.926], [-4.494, 15.642, 19.926], [-1.893, 12.423, 21.919], [-5.795, 15.182, 21.919], [-4.494, 11.503, 21.919], [-3.194, 7.825, 21.919], [-8.396, 14.262, 21.919], [-7.095, 10.584, 21.919], [-2.543, 10.124, 21.919], [-6.445, 12.883, 21.919], [-5.144, 9.204, 21.919], [-7.746, 16.561, 21.919], [-9.046, 11.963, 21.919], [-3.844, 13.802, 21.919]]}, "structure_relaxed_by_DFT": {"cell_angstrom": [[3.902, 5.518, 0.0], [-7.803, 5.518, 0.0], [0.0, 0.0, 27.419]], "elements": ["Ba", "Ba", "Ba", "O", "O", "O", "Ba", "Ba", "Ba", "O", "O", "O", "Ba", "Ba", "Ba", "O", "O", "O", "Ba", "Ba", "Ba", "O", "O", "O", "Ba", "Ba", "Ba", "O", "O", "O", "Al", "Al", "Al", "Al", "Al", "Al", "Co", "Co", "Co", "Co", "Co", "Co", "Al", "Al", "Al", "Al", "Al", "Al", "Co", "Co", "Co", "Co", "Co", "Co", "Al", "Al", "Al", "Al", "Al", "Al", "Co", "Co", "Co", "Co", "Co", "Co", "Al", "Al", "Al", "Al", "Al", "Al", "Co", "Co", "Co", "Co", "Co", "Co"], "positions_angstrom": [[-1.952, 8.338, 5.5], [1.949, 2.82, 5.5], [-1.952, 2.82, 5.5], [-1.952, 5.201, 5.7], [-5.854, 5.201, 5.7], [1.949, 5.201, 5.7], [-3.903, 5.526, 7.325], [-0.001, 0.008, 7.325], [-0.001, 5.526, 7.325], [-3.903, 8.262, 7.235], [-0.002, 2.745, 7.235], [-0.002, 8.262, 7.235], [-1.951, 8.277, 9.32], [1.951, 2.759, 9.32], [-1.951, 2.759, 9.32], [-1.951, 5.518, 9.32], [-5.852, 5.518, 9.32], [1.951, 5.518, 9.32], [-3.893, 5.52, 11.164], [-0.042, 0.016, 11.361], [0.04, 5.506, 11.386], [-3.947, 8.317, 11.185], [-0.003, 2.757, 11.289], [0.035, 8.238, 11.19], [-1.964, 8.293, 12.954], [2.01, 2.61, 13.062], [-2.021, 2.903, 13.062], [-2.153, 5.678, 13.192], [-5.578, 5.376, 13.206], [1.972, 5.521, 13.251], [-1.308, 10.707, 15.011], [-5.162, 13.314, 15.995], [-3.846, 9.677, 15.848], [-6.389, 16.893, 15.006], [-7.76, 12.409, 15.849], [-2.532, 14.289, 16.004], [-3.188, 11.983, 15.949], [-7.176, 14.75, 15.944], [-5.808, 11.04, 15.12], [-0.519, 12.853, 15.944], [-9.701, 13.803, 15.917], [-4.509, 15.619, 15.946], [-1.88, 12.406, 17.884], [-5.814, 15.2, 17.883], [-4.507, 11.492, 17.866], [-3.178, 7.816, 17.89], [-8.419, 14.273, 17.89], [-7.091, 10.597, 17.865], [-2.552, 10.135, 17.884], [-6.459, 12.883, 17.948], [-5.137, 9.206, 17.951], [-7.748, 16.562, 17.87], [-9.045, 11.953, 17.886], [-3.848, 13.803, 17.96], [-1.246, 10.585, 19.909], [-5.148, 13.344, 19.909], [-3.847, 9.665, 19.909], [-6.448, 17.022, 19.909], [-7.749, 12.424, 19.909], [-2.546, 14.263, 19.909], [-3.197, 11.964, 19.909], [-7.098, 14.723, 19.909], [-5.798, 11.044, 19.909], [-0.596, 12.884, 19.909], [-9.699, 13.803, 19.909], [-4.497, 15.642, 19.909], [-1.896, 12.424, 21.902], [-5.798, 15.183, 21.902], [-4.497, 11.504, 21.902], [-3.197, 7.826, 21.902], [-8.399, 14.263, 21.902], [-7.098, 10.585, 21.902], [-2.546, 10.125, 21.902], [-6.448, 12.884, 21.902], [-5.148, 9.205, 21.902], [-7.749, 16.562, 21.902], [-9.049, 11.964, 21.902], [-3.847, 13.803, 21.902]]}, "notes_on_the_results": {"warnings": ["The first layer has been pulled out of shape. For 2 of its 6 Al, the nearest atom of the film's other layers is 3.18 to 3.19 Å away, against 2.42 Å as it was laid. Parting the film just behind that layer wasn't calculated."]}, "run_times": ["search of a film's placings with PET-MAD (78 atoms): 90 s on 16 vCPUs (AMD EPYC).", "r²SCAN+rVV10 relaxation of a slab, 5 runs (30 to 78 atoms): 27 to 426 s each on 16 vCPUs (AMD EPYC, Intel Xeon).", "r²SCAN+rVV10 levels of a slab (78 atoms): 58 s on 16 vCPUs (AMD EPYC)."]}